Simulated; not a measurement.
{"film": "amorphous Ga–Zn oxide (Ga:Zn = 1:5)", "defect": "two H in an oxygen vacancy", "method": "Plane-wave PAW DFT in VASP 6.6.1, with the potentials In_d, Ga_d_GW, Zn, O and H, at 450 eV, in a periodic amorphous cell of about 72 metal atoms, made self-consistent at the one k-point (¼, ¼, ¼). Each run begins with a rough one in PBEsol, which in a charged cell gives a BRMIX warning, as it starts from neutral atoms. Every run is a single point at a structure that r²SCAN relaxed in our DFT code, in a cell that a learned potential had quenched. A defect's structure is a minimum from a search about one site. It needn't be the lowest there, nor its charge the stable one. The cell has one defect for about 100 O, and a uniform background cancels any charge. Its O are matched to the perfect film's by the least movement, which also names any vacant site, and a distance from the defect is from the nearest of that site and its H. r²SCAN and LAK are meta-GGAs, and HSE06 is a screened hybrid. A shift is a core electron's binding energy, as XPS sees it, less its element's mean in the perfect cell. An initial-state shift has no hole, and is that of the depth of r²SCAN's 1s level, for the metals too. A shift with the hole comes from the cost in total energy of taking an electron from one atom's O 1s, In 3d, Ga 2p or Zn 2p shell and out of the cell, while the valence electrons relax, without spin, and the atoms and the other core electrons are held. That cost less the 1s level's depth is set against its mean over eight O, or two atoms of that metal, drawn at random from the perfect cell, and the difference is added to the initial-state shift. A defect's cell is aligned with the perfect one on the levels of the half of the atoms that lie furthest from the defect. The atoms described are any hydroxyl's O, the nearest metal to any H on metal and, where electrons are trapped, the nearby metal or pair of metals whose spheres gain most s electrons in r²SCAN. Beside an H, those must also match the metals that hold the electrons in our DFT code. If that leaves no O or no metal, the most changed one is added, which is that within 4 Å whose 1s level the defect moves most, up or down. In, Ga and Zn count as bonded to O within 2.65, 2.35 and 2.5 Å, and to H within 2.45, 2.2 and 2.25, and H to O within 1.3.", "film's_making": "The film is modelled by 7 cubic, periodic and stoichiometric cells of 150 atoms, with no surface and no hydrogen of their own. A learned potential cooled each from a melt, at 30 K/ps from 1,900 to 700 K, at no pressure. Most compositions were cooled more slowly, but those like this one then tend to crystallise. 1 more of this film's cells was dropped for beginning to crystallise. r²SCAN relaxed the cells to zero pressure, though a cube keeps a shear stress of about 1 GPa, and aged them: it put a vacancy (neutral, and +2) or a proton at each O, or a hydride beside each metal atom, relaxed, undid that and relaxed again, and kept any form that was over 0.04 eV lower with no O–O or metal–metal bond. A wider search can still find lower ones. A sputtered or ALD film isn't made so, and its structure may differ.", "known_errors": "An initial-state shift can have the wrong sign beside a defect: in our first 450 or so defects, r²SCAN's hole added 0.4 to 1.0 eV at a hydroxyl, and took 0.3 to 1.0 eV from a metal with trapped electrons, 0.2 ± 0.1 from a hydride's metal and 0.1 ± 0.2 from an O beside a vacancy. Beside a charged defect that was alone, with no free carriers, the shifts would be roughly 0.2 eV higher for each positive charge and lower for each negative one, which can be 100% of them, and that isn't added. The few drawn atoms leave the zero of the shifts with a hole unsure by about 0.04 eV, or 8% of a shift of 0.5 eV. In five defects' cells, a cutoff of 600 eV or four k-points moved r²SCAN's shifts by at most 0.01 eV, or 2% of their mean size. Between gases, such shifts were within about 5% of those of PySCF with all electrons, though each metal had only two or three gases. No larger cell was tried, and no second code has repeated a film.", "lab_check": "Against hydroxyls' measured O 1s shifts in eight crystalline hydroxides and oxyhydroxides, r²SCAN's were 14% (0.16 eV) off on average, mostly too small, which passes our bar of 25%. LAK's and HSE06's were 12% off. In amorphous InGaZnO₄, ZnGa₂O₄ and ZnAl₂O₄, seven separations of O 1s from a metal's line, less the same in that metal's own oxide, were 92% (0.23 eV) off in r²SCAN, which misses that bar, though the sources themselves scatter by 0.1 to 0.3 eV. The shifts of metal–metal bonds in GaSe and InSe had the right sign and were 33% too small, but are too few for a test. No shift at a vacancy or a hydride was checked.", "series": "XPS shifts: pairs of H in oxygen vacancies in amorphous Ga–Zn oxide (Ga:Zn = 1:5)", "cell": {"name": "cell 1, site 86", "atoms_with_no_defect": "Ga12 Zn60 O78", "side_Å": 12.43, "film's_density_g/cm³": 5.27}, "charge": "+2", "hydrogen_is": "one H on metal and a hydroxyl", "metals_about_the_vacant_site_in_the_perfect_film": "Ga2Zn", "atoms_within_4_Å_of_the_defect_or_described_below,_by_their_numbers_in_this_cell,_xyz_in_Å": "the vacant site: 0.25 -0.05 1.22; H 149: 0.00 0.00 0.00; H 150: -1.27 -0.68 -1.17; O 97: -1.93 -1.35 -1.42; Ga 8: -1.03 0.51 1.14; Zn 54: 1.78 -0.18 0.06; O 95: -0.13 1.29 2.54; Ga 0: 1.52 0.44 3.09; O 82: 2.41 -0.59 1.89; O 136: 0.51 -0.89 -2.67; Zn 47: -3.13 -0.08 -2.47; Zn 70: 0.40 -2.37 -1.58; O 75: -2.10 -0.96 1.53; Zn 39: -2.94 -2.14 0.09; O 144: -1.90 1.37 -2.84; Zn 41: -0.97 -1.37 -3.86; O 118: -2.14 1.80 0.51; O 127: 2.37 1.59 -0.29; O 143: 1.98 -2.01 -0.52; Zn 55: -1.63 2.56 -1.35; O 88: 0.85 -0.32 4.60; O 122: -2.84 -0.93 -4.27; O 119: 2.30 2.10 3.13; O 135: -0.29 -4.08 -1.35; Zn 58: 2.01 -3.14 1.11; O 79: 1.26 -3.14 2.80; O 123: -4.67 0.53 -1.48; Zn 64: 0.51 3.13 3.10; Zn 62: 2.61 2.82 1.28; Zn 35: 1.79 2.65 -1.90; Ga 2: -2.88 -1.07 3.16; O 139: 0.02 3.45 -1.66; O 92: -4.73 -2.37 -0.71; Zn 61: -4.05 1.90 -0.28; Ga 4: 1.33 -0.01 -4.02", "about_this_form": ["The film doesn't go back once this defect is undone, so its changes include a lasting rearrangement."], "atoms": [{"line": "O 1s of atom 97", "is": "a hydroxyl's O", "neighbours_(and_how_many_O_each_metal_has)": "Zn at 1.98 Å (4 O), Zn at 2.04 Å (4 O); H at 0.968 Å", "from_the_defect_Å": 0.97, "in_the_perfect_film": "Ga at 1.87 Å (4 O), Zn at 2.01 Å (4 O), Zn at 2.05 Å (4 O), Zn at 2.06 Å (4 O)", "moved_from_there_Å": 0.6, "initial-state_shift_in_r²SCAN_eV": 0.56, "of_which_the_change_from_the_perfect_film_eV": 0.08, "shift_with_the_hole_eV": {"r²SCAN": 1.11, "LAK": 1.24, "HSE06": 1.12}}, {"line": "Ga 2p of atom 8", "is": "the nearest metal to an H on metal", "neighbours": "O at 1.82, 1.83 and 1.86 Å; H at 1.62 Å; nearest metal Zn at 3.09 Å", "from_the_defect_Å": 1.39, "in_the_perfect_film": "O at 1.80, 1.81, 1.83 and 1.87 Å; nearest metal Zn at 2.82 Å", "moved_from_there_Å": 0.89, "initial-state_shift_in_r²SCAN_eV": 0.37, "of_which_the_change_from_the_perfect_film_eV": 0.37, "shift_with_the_hole_eV": {"r²SCAN": 0.23, "LAK": 0.23, "HSE06": 0.27}}], "other_atoms_within_4_Å": {"columns": "the atom (and its neighbours), its distance from the defect in Å, its initial-state shift in r²SCAN, and the change in that from the perfect film, in eV", "rows": ["Zn 54 (3 O and 1 H, was 4 O) 1.79 0.48 0.63", "O 95 (Ga2Zn, was GaZn3) 1.91 0.13 -0.11", "Ga 0 (4 O) 2.31 -0.10 -0.13", "O 82 (GaZn2, was Zn4) 2.33 -0.19 0.04", "O 136 (GaZn2) 2.34 -0.22 -0.02", "Zn 47 (4 O) 2.35 -0.05 -0.23", "Zn 70 (3 O, was 4 O) 2.41 0.51 0.50", "O 75 (Ga2Zn) 2.53 0.41 0.23", "Zn 39 (4 O) 2.55 -0.10 0.02", "O 144 (Zn3, was Zn4) 2.72 -0.60 -0.56", "Zn 41 (4 O) 2.80 -0.33 -0.36", "O 118 (GaZn3) 2.85 0.21 0.16", "O 127 (Zn4) 2.87 0.10 0.00", "O 143 (Zn4) 2.87 0.09 0.03", "Zn 55 (4 O) 3.26 -0.26 -0.02", "O 88 (Ga2Zn) 3.44 0.11 0.09", "O 122 (GaZn3) 3.48 0.28 0.02", "O 119 (GaZn3) 3.53 0.02 -0.23", "O 135 (Zn4) 3.54 0.34 0.02", "Zn 58 (4 O) 3.56 -0.24 0.02", "O 79 (GaZn2) 3.62 -0.57 -0.07", "O 123 (Zn4) 3.62 0.32 0.26", "Zn 64 (4 O) 3.70 0.46 -0.14", "Zn 62 (4 O) 3.72 0.09 -0.07", "Zn 35 (4 O) 3.72 -0.59 -0.44", "Ga 2 (4 O) 3.82 0.22 -0.02", "O 139 (GaZn2) 3.83 -0.36 -0.18", "O 92 (Zn4) 3.87 -0.41 -0.06", "Zn 61 (4 O, was 5 O) 3.90 0.04 0.16", "Ga 4 (4 O) 3.92 0.20 -0.33"]}, "initial-state_shifts_in_r²SCAN_of_the_cell's_76_O_other_than_a_hydroxyl's": {"mean_change_from_the_perfect_film_of_the_16_within_4_Å_eV": -0.02, "greatest_eV": {"here": 1.42, "at_the_same_sites_in_the_perfect_film": 1.13}, "number_over_+0.8_eV": {"here": 1, "at_the_same_sites_in_the_perfect_film": 1}}, "rough_addition_to_the_shifts_beside_the_defect_if_it_were_alone,_with_no_background_or_free_carriers,_as_a_point_charge_in_the_film's_calculated_static_permittivity_eV": 0.49, "mean_seconds_for_one_hole_on_16_vCPUs,_with_the_last_two_starting_from_r²SCAN's_orbitals": {"the start in PBEsol": 208, "r²SCAN": 246, "LAK": 316, "HSE06": 2192}, "run_times": ["r²SCAN ground state, with core levels and field gradients, in VASP, 2 runs (150 to 151 atoms): 291 to 404 s each on 16 vCPUs (Intel Xeon).", "single points with a core hole in r²SCAN, then LAK, then HSE06, in VASP, 2 runs (151 atoms): 2,790 to 3,137 s each on 16 vCPUs (Intel Xeon).", "LAK ground state, with core levels and field gradients, in VASP (151 atoms): 558 s on 16 vCPUs (AMD EPYC).", "HSE06 ground state, with core levels and field gradients, in VASP (151 atoms): 2,400 s on 16 vCPUs (Intel Xeon)."]}